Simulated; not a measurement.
{"formula": "Sr2TiNbO6", "space_group": "P4/mmm", "property": "electric field gradients and quadrupole couplings", "method": {"name": "r²SCAN+U (U = 1.4 eV on Ti)", "program": "dft", "known_error": "In our tests on 74 crystals, none a known magnet or with a U, 83 quadrupole couplings lay typically 10% from the measured ones, but small ones can be far off, and in four salts with nearly degenerate d orbitals Fe's Mössbauer splittings were mostly 1.6 to 3 times too large."}, "notes": ["The gradients are for atoms at rest. Vzz is the tensor's principal value of largest size. A coupling is the size of eQVzz/h, for the isotope's tabulated quadrupole moment Q (Stone, IAEA, INDC(NDS)-0833, 2021). A site's number counts its element's sites in the structure's order.", "The gradients are those of the magnetic state, whose order, uneven filling of the orbitals or slight distortion can give a site a gradient or an asymmetry that the structure's symmetry forbids. Where it makes a site's atoms differ, the largest is given. An NQR line leaves out the hyperfine field of that order, which would split it.", "The remaining notes are on the crystal's structure and ground state.", "r²SCAN+U can choose the wrong magnetic order, or give one to a crystal that really has none."], "caution": "Some of these results are doubtful; see the notes after them.", "values": {"sites": {"Sr": {"Vzz_1e21_V_per_m2": 0.35, "asymmetry": 0.0, "isotope": "87Sr", "quadrupole_coupling_size_MHz": 2.55, "highest_NQR_line_MHz": 0.425}, "Ti": {"Vzz_1e21_V_per_m2": -1.2, "asymmetry": 0.0, "isotope": "49Ti", "quadrupole_coupling_size_MHz": 7.18, "highest_NQR_line_MHz": 1.54}, "Nb": {"Vzz_1e21_V_per_m2": 1.48, "asymmetry": 0.0, "Vzz_axis": "along c (towards a neighbouring O)", "isotope": "93Nb", "quadrupole_coupling_size_MHz": 11.5, "highest_NQR_line_MHz": 1.91}, "O1": {"Vzz_1e21_V_per_m2": -0.37, "asymmetry": 0.21, "isotope": "17O", "quadrupole_coupling_size_MHz": 0.23, "highest_NQR_line_MHz": 0.068}, "O2": {"Vzz_1e21_V_per_m2": 1.31, "asymmetry": 0.12, "isotope": "17O", "quadrupole_coupling_size_MHz": 0.81, "highest_NQR_line_MHz": 0.242}, "O3": {"Vzz_1e21_V_per_m2": 0.27, "asymmetry": 0.0, "isotope": "17O", "quadrupole_coupling_size_MHz": 0.17, "highest_NQR_line_MHz": 0.051}}}, "structure": {"cell": {"a": 3.98, "c": 7.952}, "sites": [["Sr", "2g", 0, 0, 0.2347], ["Ti", "1c", 0.5, 0.5, 0], ["Nb", "1d", 0.5, 0.5, 0.5], ["O", "2e", 0, 0.5, 0.5], ["O", "2f", 0, 0.5, 0], ["O", "2h", 0.5, 0.5, 0.2481]], "relaxed_in": "r²SCAN+U (U = 1.4 eV on Ti)", "starting_structure": "a calculated one from the Alexandria database"}, "ground_state": {"method": "r²SCAN+U", "program": "dft", "energy_above_hull_meV_per_atom": 5, "magnetic_order": "ferromagnetic", "kind_of_order_is_decided_in_this_method": false}, "notes_on_the_results": {"notes": ["By Löwdin's projections, Nb's d orbitals hold 3.28 electrons, and dxy + dx²−y² − (dxz + dyz)/2 − dz² is +0.05, with z along the axis of Vzz. These counts move charge from anions to cations, so they compare only between sites with like neighbours, and to about 0.03 electron. A positive imbalance makes Vzz more positive, but uneven p orbitals, which aren't counted, often outweigh it.", "At Sr, Ti, O1, O2 and O3, a coarser mesh of k-points may change the gradient by up to a quarter, or by 0.04 × 10²¹ V/m² where it is small.", "The remaining notes are on the crystal's structure and ground state.", "The crystal lies 5 meV per atom above another structure of this formula, one from Alexandria in space group C2/m.", "The magnetic order is undecided, since the lowest states are too close to rank with confidence.", "The electrons with a U may settle in several states, and this is the lowest that a search found in this cell.", "The crystal comes out as a metal with its U, which suits insulators: a U favours moments, and an order of charges or orbitals that would open a gap can be missed."]}, "run_times": {"this_property": ["r²SCAN+U single point with electric field gradients, 2 runs (10 atoms, spin-polarised): 37 s (1,440 k-points) and 77 s (3,150 k-points) on 16 vCPUs (Intel Xeon).", "r²SCAN+U single point (10 atoms, 810 k-points, spin-polarised): 14 s on 16 vCPUs (AMD EPYC).", "Together these used 34 vCPU-minutes."]}}